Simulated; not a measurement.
{"formula": "Nb7V", "space_group": "I4/mmm", "property": "plasma frequency and Fermi velocity", "method": {"name": "r²SCAN", "program": "The DFT code and BoltzTraP2 26.3.1", "known_error": "In our tests on 28 metals, its plasma frequencies missed the measured ones by 13% in the median and were mostly too high, most of all in the magnets Fe and FeSn, at 1.7 and 2.6 times the measured."}, "notes": ["The sums over the Fermi surface are at 300 K, without spin–orbit coupling. The plasma frequency is Drude's, unscreened. All electrons are taken to have one mean free path λ, which isn't calculated. Correlations that make electrons heavier are left out.", "These are the figures of the magnetic order that is given, and can change much with that order.", "The remaining notes are on the crystal's structure and ground state.", "r²SCAN can give a metal moments that are too large, or that the real one lacks, and can choose the wrong order."], "caution": "Some of these results are doubtful; see the notes after them.", "structure": {"cell": {"a": 4.638, "c": 13.101}, "sites": [["Nb", "2a", 0, 0, 0], ["Nb", "4e", 0, 0, 0.2502], ["Nb", "8g", 0, 0.5, 0.1233], ["V", "2b", 0, 0, 0.5]], "relaxed_in": "r²SCAN", "starting_structure": "a calculated one from the Alexandria database"}, "values": {"plasma_frequency_eV": 4.61, "rms_fermi_velocity_1e5_m_per_s": 3.38, "resistivity_times_mean_free_path_1e-16_ohm_m2": 8.8, "lowest_plasma_frequency_eV": 4.47, "highest_plasma_frequency_eV": 4.89, "resistivity_times_mean_free_path_along_best_axis_1e-16_ohm_m2": 7.98, "resistivity_times_mean_free_path_along_worst_axis_1e-16_ohm_m2": 9.28}, "ground_state": {"method": "r²SCAN", "program": "dft", "energy_above_hull_meV_per_atom": 31, "magnetic_order": "antiferromagnetic"}, "notes_on_the_results": {"notes": ["The plasma frequency is 4.47 eV in the ab plane and 4.89 along c, with a root mean square of 4.61. On their own k-mesh, these sums have 1.26 states per eV and atom at the Fermi level.", "The resistivity times λ is 9.28 × 10⁻¹⁶ Ω m² in the ab plane and 7.98 along c, with a harmonic mean of 8.80.", "A check of the slopes at some points suggests that the interpolation makes the plasma frequency about 5% too low.", "The remaining notes are on the crystal's structure and ground state.", "In its magnetic order, a distortion strains the crystal by up to 0.3%, which is averaged out in the structure that is given."]}, "run_times": {"this_property": ["r²SCAN single point with band energies, 55 runs (16 atoms, 392 k-points, spin-polarised): from 54 s to 1.9 min (both of those: bands at 455 k-points) on 16 vCPUs (AMD EPYC), summing to 80 min.", "BoltzTraP2, band interpolation and Boltzmann transport, 4 runs (16 atoms, 30 bands): from 7 s (86 irreducible k-points) to 28 s (1,598 irreducible k-points) on 4 vCPUs (AMD EPYC), summing to 52 s.", "BoltzTraP2, band interpolation and Boltzmann transport, 2 runs (16 atoms, 30 bands): 58 s (4,606 irreducible k-points) and 13 min (14,105 irreducible k-points) on 32 vCPUs.", "Together these used 29 vCPU-hours."]}}